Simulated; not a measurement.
{"formula": "Sr4PbSe5", "space_group": "I4/m", "property": "refractive index and optical absorption", "method": {"name": "r²SCAN with spin–orbit coupling, by independent particles, with the shift that would give HSE06's gap without the coupling, and without excitons, local fields or phonons", "program": "dft", "known_error": "In our tests it missed 15 measured gaps of compounds of Tl, Pb or Bi by 0.4 eV on average, mostly too low, and eight refractive indices were 4% too high."}, "notes": ["Each transition is smeared by 0.1 eV, which limits how well an onset is placed.", "The remaining notes are on the crystal's structure and ground state.", "The gap in r²SCAN+rVV10 is typically 20 to 30% too narrow, by our tests.", "With spin–orbit coupling a gap in r²SCAN+rVV10 is usually too narrow, so it needn't be nearer the real one than the gap without."], "values": {"refractive_index_at_long_wavelengths": 2.51, "electronic_permittivity": 6.3, "refractive_index_at_589_nm": 3.1, "refractive_index_at_589_nm_by_polarisation": {"across c": 2.65, "along c": 3.86}, "birefringence_at_long_wavelengths": 0.226, "birefringence_at_589_nm": 1.209, "abbe_number": null, "onset_of_direct_absorption_at_1_per_μm_eV": 2.26, "onset_above_band_gap_eV": 0.0, "onset_of_direct_absorption_at_10_per_μm_eV": 2.26, "direct_absorption_at_589_nm_per_μm": 0, "efficiency_of_an_ideal_solar_cell_0.5_μm_thick_by_direct_absorption_percent": 17.2}, "structure": {"cell": {"a": 9.848, "c": 6.219}, "sites": [["Sr", "8h", 0.2008, 0.3988, 0], ["Pb", "2a", 0, 0, 0], ["Se", "2b", 0, 0, 0.5], ["Se", "8h", 0.0999, 0.6997, 0]], "relaxed_in": "r²SCAN+rVV10", "starting_structure": "a calculated one from the Alexandria database"}, "ground_state": {"method": "r²SCAN+rVV10", "program": "dft", "energy_above_hull_meV_per_atom": 4, "magnetic_order": "none"}, "notes_on_the_results": {"notes": ["Every transition is moved up by 0.24 eV, which without the coupling would make the least direct gap 2.76 eV, as in HSE06. The coupling narrows r²SCAN's least direct gap by 0.50 eV, to 2.02 eV, which the shift makes 2.26 eV. It narrows r²SCAN's band gap by 0.48 eV, and the same change turns the 2.74 eV in HSE06 into 2.26 eV.", "Some polarisation reaches 1 per μm at 2.26 eV, and at 2.41 eV all of them do, a spread of 0.14 eV. By axis, it is first reached at 2.41 eV across c and 2.26 eV along c.", "Up to 9 eV, the mean ε₂, smoothed by 0.1 eV, has peaks of 5.0 at 2.4 eV and 9.6 at 4.9 eV.", "The mean index doesn't rise from 656 nm to 486, where it is 2.83 and 2.23, so it has no Abbe number.", "Sunlight (AM1.5G) offers 9.6 mA/cm² above the band gap of 2.26 eV, of which a film 500 nm thick on a mirror, with no reflection at its front, absorbs 9.5. With only the radiative loss of a perfect absorber with that gap, a film's efficiency would be 17.2%.", "Without the coupling, by the same functional and shift, absorption would reach 1 per μm at 2.76 eV, which is 0.02 eV above its band gap of 2.74 eV; the spread between polarisations would be 0.80 eV; the index at 589 nm would be 2.70; the Abbe number would be 4.3; a film's efficiency would be 7.6%."]}, "run_times": {"this_property": ["r²SCAN single point, 2 runs (10 atoms): 6 s (32 k-points) and 19 s (160 k-points) on 4 vCPUs (Intel Xeon).", "r²SCAN single point with band energies, 2 runs (10 atoms, 32 k-points): 29 s (bands at 47 k-points) and 29 s (bands at 51 k-points) on 4 vCPUs (Intel Xeon).", "HSE06 single point with band energies (10 atoms, 45 k-points, bands at 6 k-points): 16 s on 16 vCPUs (AMD EPYC).", "r²SCAN+SOC single point with band energies (10 atoms, 32 k-points, with a search for the band edges over many further k-points): 15 s on 16 vCPUs (AMD EPYC).", "r²SCAN+SOC single point with independent-particle optics (10 atoms, 81 k-points, 2,187-point k-mesh for the optics, 282 bands): 10 min on 16 vCPUs (Intel Xeon).", "r²SCAN single point with independent-particle optics (10 atoms, 81 k-points, 2,187-point k-mesh for the optics, 141 bands): 60 s on 16 vCPUs (AMD EPYC).", "r²SCAN single point with independent-particle optics (10 atoms, 48 k-points, 12-point k-mesh for the optics, 141 bands, k·p interpolation between the k-points): 83 s on 4 vCPUs (Intel Xeon).", "Together these used 3.3 vCPU-hours."]}}